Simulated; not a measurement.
{"formula": "Na2PtSe2", "space_group": "Cmc2_1", "property": "point defect", "of": {"defect": "Mg on Na's site", "site": ["Na", "4a", 0, 0.0618, 0]}, "method": {"name": "HSE06 supercell at one k-point, with the atoms held where r²SCAN left them after a search in PBEsol, and corrected for its size", "program": "VASP 6.6.1, with our DFT code for the band gap and the permittivities, our DFT code for the step to the valence-band top, and pydefect 0.10.1 for the correction", "known_error": "Twenty donors' levels were 0.13 eV from measured ones on average, but the eight deeper than 0.1 eV were 0.3 off and the worst 1.2. Any check of this hybrid's levels against measurement, here or in the notes, used r²SCAN's step from the supercell's highest filled level to the valence-band top. None was repeated with the hybrid's own step, which is used here. That step is calculated in our DFT code, and is taken to be the same in VASP."}, "notes": ["Charges from +1 to −1 were calculated, in a supercell of 50 atoms whose images lie 10.7 Å apart. There, at one mean-value k-point, away from Γ, VASP relaxed twelve defect structures with PBEsol, and then, with r²SCAN, the best at each charge that the defect held. A relaxation stops, often at its first step in the second functional, once it is predicted to gain under 4 meV more in the first or 8 meV in the second, and that gain is counted. One that runs out of steps may have up to 50 meV left. The size correction (after Kumagai and Oba) uses a static permittivity of 7.9 to 16.2 by axis. Of two sites it is on the one that is lowest at a charge of +1, by 0.42 eV in PBEsol. Its other charges were started only there, and on another site its levels may differ.", "This Mg has its usual valence at a charge of +1, so at −1 the last electrons may be trapped on the host's atoms beside it, or lie in its own 3s shell. Only the nearest neighbours are listed, so longer bonds may be left out.", "The remaining notes are on the crystal's structure and ground state.", "The gap in r²SCAN is typically 20 to 30% too narrow, by our tests."], "structure": {"cell": {"a": 3.709, "b": 10.748, "c": 11.309}, "sites": [["Na", "4a", 0, 0.0618, 0], ["Na", "4a", 0, 0.3253, 0.2287], ["Pt", "4a", 0, 0.3632, 0.882], ["Se", "4a", 0, 0.0511, 0.2611], ["Se", "4a", 0, 0.2225, 0.503]], "relaxed_in": "r²SCAN", "starting_structure": "a calculated one from the Materials Project"}, "values": {"host_band_gap_eV": 1.83, "stable_charges": [1, -1], "transition_levels": [{"charges": "+1/-1", "above_valence_band_eV": 1.66, "below_conduction_band_eV": 0.17}]}, "ground_state": {"method": "r²SCAN", "program": "our DFT code", "energy_above_hull_meV_per_atom": 0, "magnetic_order": "none"}, "notes_on_the_results": {"notes": ["VASP then ran HSE06 on two of the defect's structures and on the perfect cell, with the atoms held. Those are the states that were stable in r²SCAN or might become so, and the hybrid hasn't tested any other charge. The valence-band top is the perfect cell's highest level, moved by HSE06's own step from its k-point to the true top, and the gap of 1.8 eV is HSE06's by our DFT code. These values leave out spin–orbit coupling, which narrows the ground state's gap by 0.02 eV. The step from the perfect cell's highest filled level to the valence-band top is 0.20 eV, by two HSE06 runs in our DFT code on r²SCAN's structures: the perfect supercell at its one k-point, and the crystal's own cell on a k-mesh. Having only one k-point shifts that level, usually downwards through the exact exchange, and counting the step from it cancels that error.", "As the Fermi level rises through the gap, the defect's charge goes from +1 to −1. (+1/−1) lies 1.66 eV above the valence-band top and 0.17 eV below the conduction-band bottom. It takes more than one electron at once (negative U), and there the charge 0 lies 0.10 eV higher by a hydrogen-like estimate.", "Counting from the valence-band top, the study from r²SCAN's energies, in the same gap, has (+1/−1) at 1.57 eV.", "At a charge of +1, it has 5 Se at 2.73 to 2.90 Å and 3 Pt at 2.98 to 3.41 Å, where Na had 5 Se at 2.95 to 3.06 Å and 3 Pt at 3.13 to 3.50 Å. At a charge of −1, it has 5 Se at 2.72 to 3.18 Å and 2 Pt at 3.04 to 3.11 Å, where Na had 5 Se at 2.95 to 3.06 Å and 3 Pt at 3.13 to 3.50 Å (of which 1 Pt is now 4.66 Å away), and lies 0.3 Å off the site, and one Pt atom has moved 1.6 Å away from the defect's site.", "At a charge of −1 the extra electrons spread widely from each of the search's usual starting structures that settled in PBEsol, whose conduction band lies too low. So four distorted starting structures were relaxed again at a k-point where that band lies 0.21 eV higher. The lowest structure that kept those electrons localised was relaxed in r²SCAN at the usual k-point, and kept them there too.", "The remaining notes are on the crystal's structure and ground state.", "An estimate puts this formula's other structure higher. It rests on a stored DFT result in our DFT code's r²SCAN+rVV10, shifted by a fit to the scale of our DFT code's r²SCAN. Only the shift depends on a structure that a learned potential relaxed."]}, "run_times": {"this_property": ["Our DFT code, r²SCAN single point (10 atoms, 48 k-points): 9 s on 4 vCPUs (AMD EPYC).", "Our DFT code, HSE06 single point with band energies (10 atoms, 96 k-points, bands at 4 k-points): 2.0 min on 16 vCPUs (AMD EPYC).", "Our DFT code, r²SCAN single point with band energies (10 atoms, 96 k-points, bands at 4 k-points): 14 s on 4 vCPUs (AMD EPYC).", "Our DFT code, r²SCAN DFPT Γ-point phonons, permittivity and Born charges with their ground state (10 atoms, 80 k-points, further k-points of its own for the field's response): 51 s on 16 vCPUs (AMD EPYC).", "pydefect, finite-size charge corrections, 14 runs: 2 to 3 s each on 4 vCPUs, summing to 34 s.", "Our DFT code, HSE06 single point of the perfect supercell for the step to the valence-band top (50 atoms, 1 k-point): 40 s on 16 vCPUs (Intel Xeon).", "Our DFT code, HSE06 single point with band edges for the step to the valence-band top (10 atoms, 105 k-points): 65 s on 16 vCPUs (Intel Xeon).", "Its runs, timed or not, include those on the perfect crystal, and the semilocal search for the defect's structures."]}}